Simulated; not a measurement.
{"formula": "CsCrH2F6", "space_group": "C2/c", "property": "one free layer's structure and bands, and the energy to peel it off the crystal", "method": {"name": "r²SCAN+U+rVV10 (U = 1 eV on Cr), with HSE06 for the gap that is marked so", "program": "dft", "known_error": "Layers with moments or a Hubbard U are all but untested against measurement, and in our tests of r²SCAN+rVV10 on others its exfoliation energies lay within the wide scatter of measurements for three crystals and 35% under the one measurement for a fourth, the gaps of 11 monolayers were on average a fifth narrower than tunnelling spectra give on a substrate (which itself narrows them), and the ionisation energies of three dichalcogenides were within 0.15 eV of the usual values on a substrate, so that with the narrow gaps their affinities came out 0.4 to 0.6 eV too large, while wide-gap BN's ionisation energy was 1.5 eV too small. Those tests were all without HSE06."}, "notes": ["The layers touch through hydrogen atoms and may be held by hydrogen bonds, which hold none of the crystals in our tests.", "X lies along the layer's a, and Y along its b.", "The layer's gap and levels depend on the Hubbard U, and on the program: in our tests on three such layers, two programs' gaps differed by 0.03 to 0.5 eV.", "The layer's values leave out spin–orbit coupling.", "The free layer keeps the order of spins that it has within the crystal, and no other was tried.", "The shortest contact between the crystal's layers is H–F.", "The layer was relaxed with about 14 Å of vacuum between its images, keeping its symmetry, and wasn't tested for distortions or unstable vibrations. Its cell is converged to about 0.3% by its stress, with any steps made between relaxations in fixed cells.", "The space group and the ground state are the bulk crystal's, as are the sizes of the errors in the later notes, though their warnings about the method hold for the layer too.", "The remaining notes are on the crystal's structure and ground state.", "In our tests on five chlorides and bromides, the gap in r²SCAN with a U was up to 1.5 eV too narrow. We have tested no fluoride, whose gap may be several eV too narrow.", "r²SCAN+U+rVV10 can choose the wrong magnetic order, or give one to a crystal that really has none."], "caution": "Some of these results are doubtful; see the notes after them.", "structure": {"free_layer": {"layer_group_in_its_standard_setting": "p2/b11", "cell": {"a": 5.417, "b": 10.68, "gamma": 90.0}, "columns": ["element", "x", "y", "height_Å", "moment_within_its_sphere_μB"], "atoms": [["Cs", 0.25, 0.646, 0.0, 0.0], ["Cs", 0.75, 0.354, 0.0, 0.0], ["Cr", 0.25, 0.0649, 0.0, 2.38], ["Cr", 0.75, 0.9352, 0.0, 2.38], ["H", 0.2239, 0.3068, -1.467, 0.0], ["H", 0.7239, 0.6932, -1.467, 0.0], ["H", 0.2761, 0.3068, 1.467, 0.0], ["H", 0.7761, 0.6932, 1.467, 0.0], ["F", 0.2754, 0.3942, -1.535, 0.0], ["F", 0.7754, 0.6058, -1.535, 0.0], ["F", 0.124, 0.187, -1.161, 0.02], ["F", 0.624, 0.813, -1.161, 0.02], ["F", 0.0638, 0.9361, -0.957, 0.02], ["F", 0.5638, 0.0639, -0.957, 0.02], ["F", 0.4362, 0.9361, 0.957, 0.02], ["F", 0.9362, 0.0639, 0.957, 0.02], ["F", 0.376, 0.187, 1.161, 0.02], ["F", 0.876, 0.813, 1.161, 0.02], ["F", 0.2246, 0.3942, 1.535, 0.0], ["F", 0.7246, 0.6058, 1.535, 0.0]], "relaxed_in": "r²SCAN+U+rVV10 (U = 1 eV on Cr)"}, "bulk_crystal": {"cell": {"a": 9.438, "b": 10.636, "c": 5.503, "beta": 97.04}, "sites": [["Cs", "4e", 0, 0.1506, 0.25], ["Cr", "4e", 0, 0.5639, 0.25], ["H", "8f", 0.1515, 0.1861, 0.8085], ["F", "8f", 0.0999, 0.4344, 0.4596], ["F", "8f", 0.1272, 0.3133, 0.8908], ["F", "8f", 0.1516, 0.0992, 0.7559]], "relaxed_in": "r²SCAN+U+rVV10 (U = 1 eV on Cr)", "starting_structure": "a calculated one from the Alexandria database"}}, "values": {"exfoliation_energy_meV_per_Å2": 11.1, "exfoliation_energy_meV_per_atom": 32, "exfoliation_energy_from_a_better_stacking_meV_per_Å2": 12.2, "layer_band_gap_eV": 3.6, "layer_gap_is_direct": null, "layer_least_direct_gap_within_one_spin_eV": 3.61, "layer_least_direct_gap_at": "Y", "layer_band_gap_hse06_eV": 5.41, "layer_ionisation_energy_eV": 7.63, "layer_electron_affinity_eV": 4.03, "layer_magnetic_order": "ferromagnetic", "layer_net_moment_μB_per_formula_unit": 3.0, "layer_thickness_between_outermost_nuclei_Å": 3.07, "layer_strain_when_freed_percent": {"least": -1.6, "greatest": 0.4}, "layer_spacing_in_the_crystal_Å": 4.68, "shortest_contact_between_layers_Å": 2.5}, "ground_state": {"method": "r²SCAN+U+rVV10", "program": "dft", "energy_above_hull_meV_per_atom": 41, "magnetic_order": "ferromagnetic", "kind_of_order_is_decided_in_this_method": false}, "notes_on_the_results": {"notes": ["By an estimate from runs of rigid layers, whose atoms were then relaxed, the crystal would gain 1.1 meV/Å² by sliding its layers to another stacking.", "The layer's gap comes out indirect, with its valence top at Y and its conduction bottom at Γ, but by under 0.1 eV, too little for the method to settle.", "In HSE06, by the DFT code, at the same positions and without spin–orbit coupling, the layer's gap is 5.41 eV. The crystal's gap in HSE06 is 5.28 eV.", "The remaining notes are on the crystal's structure and ground state.", "The magnetic order is undecided, since the lowest states are too close to rank with confidence."]}, "run_times": {"this_property": ["r²SCAN+U+rVV10 single point, 11 runs (20 atoms, spin-polarised): from 11 s (72 k-points) to 30 s (12 k-points, cell with vacuum) on 16 vCPUs, summing to 3.6 min.", "r²SCAN+U+rVV10 relaxation in a fixed cell, 7 runs (20 atoms, spin-polarised): from 11 s (12 k-points, cell with vacuum, 4 steps) to 57 s (72 k-points, 7 steps) on 16 vCPUs, summing to 2.9 min.", "r²SCAN+U+rVV10 single point with band energies, 2 runs (20 atoms, 15 k-points, spin-polarised, cell with vacuum): 38 s (bands at 46 k-points) and 1.7 min (bands at 47 k-points) on 16 vCPUs (Intel Xeon).", "HSE06 single point with band energies (20 atoms, 6 k-points, bands at 1 k-point, spin-polarised, cell with vacuum): 47 s on 32 vCPUs (Intel Xeon).", "HSE06 single point with band energies (20 atoms, 24 k-points, bands at 3 k-points, spin-polarised): 56 s on 16 vCPUs (Intel Xeon).", "Together these used 3.0 vCPU-hours."]}}